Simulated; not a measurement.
{"formula": "ErAuPb", "space_group": "F-43m", "property": "optical response and colour of a metal", "method": {"name": "r²SCAN", "program": "our DFT code", "known_error": "In our tests on 21 metals, its reflectance near 633 nm missed the measured one by 4 percentage points in the median, but by 19 to 28 in copper, TiN and AuAl₂, and in an earlier test by 38 in VN."}, "notes": ["The spectrum is that of independent particles, without local fields or spin–orbit coupling. The free electrons' damping isn't calculated, but taken as 0.1 eV. The transitions between bands are smeared by 0.1 eV, and their lifetimes, which would smooth peaks and dips, are left out.", "A reflectance is a flat surface's at normal incidence, and the colour is that of its mirror reflection in daylight. They and ε are means over polarisations. The film is free-standing and has that mean ε, and the sunlight is AM1.5G. The sphere is far smaller than the wavelength, and a value for a range is a mean over photon energy.", "r²SCAN puts the filled d bands of Au too high, so any transitions from them begin too low, in a true metal by some tenths of an eV. The 4f electrons of Er are held in the core, so every transition from or to them is missing.", "The remaining notes are on the crystal's structure and ground state.", "Er is calculated as trivalent, with its 4f electrons held in the core, so their moment and levels are left out. Its PAW file is pslibrary's, regenerated with an added f projector that was set by agreement with VASP.", "The ground state's values with spin–orbit coupling are our DFT code's without it, plus the changes that VASP finds in r²SCAN, since our DFT code can't add it with our PAW files that hold 4f electrons in the core."], "caution": "Some of these results are doubtful; see the notes after them.", "structure": {"cell": {"a": 6.739}, "sites": [["Er", "4a", 0, 0, 0], ["Au", "4c", 0.25, 0.25, 0.25], ["Pb", "4b", 0.5, 0.5, 0.5]], "relaxed_in": "r²SCAN", "starting_structure": "a measured one from the Crystallography Open Database"}, "values": {"unscreened_plasma_energy_of_free_electrons_eV": null, "lowest_plasmon_eV": null, "interband_onset_eV": null, "reflectance_percent": {"450 nm": 54, "550 nm": 57, "633 nm": 57, "650 nm": 57}, "permittivity_at_633_nm": {"ε1": 14, "ε2": 33}, "interband_ε2": {"0.5 eV": 9.6, "0.75 eV": 12, "1 eV": 12, "1.25 eV": 14, "1.5 eV": 22, "2 eV": 32, "3 eV": 14, "5 eV": 7.4}, "colour_CIELAB": {"L*": 80, "a*": -1, "b*": 3, "C*": 3}, "sunlight_absorbed_by_an_opaque_piece_percent": 47, "daylight_through_a_10_nm_film_percent": 15, "absorption_of_a_small_sphere_in_water_um2_per_um3": {"400 to 700 nm": 12, "700 to 1350 nm": 2.0}, "mean_interband_ε2_from_800_to_2500_nm": 14}, "ground_state": {"method": "r²SCAN", "program": "our DFT code", "energy_above_hull_meV_per_atom": 0, "magnetic_order_without_4f_moments": "none"}, "notes_on_the_results": {"notes": ["In this method it is a semimetal, whose few free carriers depend on how the Fermi level is smeared. Their plasma energy comes out about 0.5 eV, which is too rough to count as a value, and the plasmon gets none either.", "Up to 8 eV, the mean ε₂ of the transitions between bands has a local peak of 33 at 2.0 eV. It is already over 1 at 0.3 eV, the lowest energy that is looked at, so no onset is given.", "Between 0.5 and 5 eV, a small sphere of it in water absorbs with its most prominent peak at 4.55 eV, where its cross-section for each volume is 60 μm² per μm³ and ε is −3.3 + 8.2i. The sphere's plasmon needs ε₁ near −3.5 and a small ε₂.", "The remaining notes are on the crystal's structure and ground state.", "The ground state's bands, in r²SCAN, touch or overlap only slightly, and that functional can close a real gap."]}, "run_times": {"this_property": ["Our DFT code, r²SCAN single point with independent-particle optics (3 atoms, 9×9×9 k-mesh, 27 empty bands): 57 s on 4 vCPUs (AMD EPYC)."]}}